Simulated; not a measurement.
{"formula": "Sr2EuV2O8", "space_group": "R-3m", "property": "refractive index and optical absorption", "method": {"name": "r²SCAN by independent particles, moved to HSE06's gap, without excitons, local fields, phonons or spin–orbit coupling", "program": "dft", "known_error": "We have no test on magnets, and in our tests on 54 other crystals with direct gaps over 1.2 eV, it missed the refractive index measured below the gap by 3% on average."}, "notes": ["The onsets share the error of HSE06's gap. In our tests on three rock-salt chalcogenides of divalent europium, HSE06's gap was 1 to 1.5 eV narrower than the measured one, and we have no test on its other compounds.", "Coordinates of k are in the reciprocal axes of the conventional cell.", "The remaining notes are on the crystal's structure and ground state.", "r²SCAN can make the volume of a compound of divalent Eu 5% too small.", "r²SCAN puts europium's filled 4f states too high, so the real gap may be much wider than r²SCAN's.", "r²SCAN can choose the wrong magnetic order, or give one to a crystal that really has none."], "caution": "Some of these results are doubtful; see the notes after them.", "values": {"refractive_index_at_long_wavelengths": 2.15, "electronic_permittivity": 4.61, "refractive_index_at_589_nm": 1.92, "refractive_index_at_589_nm_by_polarisation": {"across c": 1.9, "along c": 1.96}, "birefringence_at_long_wavelengths": 0.127, "birefringence_at_589_nm": 0.063, "abbe_number": null, "onset_of_direct_absorption_at_1_per_μm_eV": 1.65, "onset_above_band_gap_eV": 0.0, "onset_of_direct_absorption_at_10_per_μm_eV": 1.79, "direct_absorption_at_589_nm_per_μm": 23, "efficiency_of_an_ideal_solar_cell_0.5_μm_thick_by_direct_absorption_percent": 22.1}, "structure": {"cell": {"a": 5.6, "c": 20.042}, "sites": [["Sr", "6c", 0, 0, 0.2013], ["Eu", "3a", 0, 0, 0], ["V", "6c", 0, 0, 0.4052], ["O", "6c", 0, 0, 0.3206], ["O", "18h", 0.1665, 0.8335, 0.1005]], "relaxed_in": "r²SCAN", "starting_structure": "a calculated one from the Open Quantum Materials Database"}, "ground_state": {"method": "r²SCAN", "program": "dft", "energy_above_hull_meV_per_atom": 16, "magnetic_order": "ferromagnetic", "kind_of_order_is_decided_in_this_method": false}, "notes_on_the_results": {"notes": ["Every transition is moved up by 1.44 eV, which makes the least direct gap 1.65 eV, as in HSE06. That is also its band gap.", "The transition across r²SCAN's least direct gap, at the zone-boundary point k = (0.5, 0, 0.5), is weak: its Kane energy 2|p|²/m is 0.02 eV, as a mean over polarisations (0.02 across c and 0.00 along c). That is summed over the 2 transitions within about 0.03 eV of the lowest. No transition at that point up to 3.0 eV higher has a mean Kane energy of 1 eV.", "Some polarisation reaches 1 per μm at 1.65 eV, and at 1.77 eV all of them do, a spread of 0.12 eV. By axis, it is first reached at 1.65 eV across c and 1.77 eV along c.", "Up to 9 eV, the mean ε₂, smoothed by 0.1 eV, has 5 peaks, of which the lowest in energy and the most prominent are 4.2 at 2.0 eV, 0.52 at 3.4 eV, 5.8 at 6.2 eV and 5.3 at 7.8 eV.", "Light of 589 nm lies above the direct gap, so the index there is the real part of a complex one, which we haven't tested and which can change fast with the wavelength. The mean index doesn't rise from 656 nm to 486, where it is 2.50 and 1.73, so it has no Abbe number.", "Sunlight (AM1.5G) offers 24.0 mA/cm² above the band gap of 1.65 eV, of which a film 500 nm thick on a mirror, with no reflection at its front, absorbs 17.8. With only the radiative loss of a perfect absorber with that gap, a film's efficiency would be 22.1%. That is as uncertain as the absorption near the edge.", "The shift exceeds the gap that it corrects, so the strength of the absorption near the edge is uncertain. Where that absorption is strong, the index is uncertain too, even at long wavelengths. In a magnet one shift for all transitions is crude, and those within an ion's own shell, which colour many such crystals, are missing. r²SCAN misplaces the f levels of Eu, so the transitions from or to them are unreliable.", "The remaining notes are on the crystal's structure and ground state.", "The magnetic order is undecided, since the lowest states are too close to rank with confidence.", "The gap depends on the order: in r²SCAN and on the same k-points, another state, with opposed spins and no net moment, has a gap that is 0.05 eV wider."]}, "run_times": {"this_property": ["HSE06 single point with band energies (13 atoms, 49 k-points, bands at 4 k-points, spin-polarised): 49 s on 16 vCPUs (Intel Xeon).", "r²SCAN single point with independent-particle optics (13 atoms, 242 k-points, 121-point k-mesh for the optics, 131 bands, k·p interpolation between the k-points, spin-polarised): 2.2 min on 4 vCPUs (Intel Xeon).", "r²SCAN single point with independent-particle optics (13 atoms, 242 k-points, 1 k-point for the optics, 48 empty bands, spin-polarised): 2.4 min on 4 vCPUs (Intel Xeon).", "Together these used 32 vCPU-minutes."]}}